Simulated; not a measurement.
{"series": "Core levels of the products of the adsorption of H2O2 on the bare nonpolar faces of hexagonal semiconductors", "what_changes": "the compound", "about": "These values are gathered from the members' own records, and the series may have further members that aren't given here. A pair of members is compared in the methods that have both. The methods disagree on it if two put it in opposite orders, each by more than any stated margin, and it's otherwise too close to tell if one is within that margin. Signs are counted likewise. A percentage is null where the mean size is within the margin. Agreement between methods doesn't show that they're right.", "quantities": [{"quantity": "O 1s binding energy from the clean face's vacuum level, in eV", "methods_and_checks": ["Plane-wave PAW DFT in VASP 6.6.1, as the difference of total energies with and without a core hole, corrected on a surface for the hole's periodic images. Each functional takes the same structure, which r²SCAN+rVV10 in our DFT code relaxed, mostly from a learned potential's proposal. Each element's binding energies are tied to one measured line, so the functionals' agreement on their size shows little, and it's their changes between members that test them. The runs have a frozen core, and on our test molecules r²SCAN's 2p shifts of Al, Si, P and S were on average 6 to 7% larger than all-electron PySCF's, by up to 0.6 eV, and some metals' were off by as large a share or more. A small shift whose initial- and final-state parts nearly cancel can be off by a larger one. A member with unlike atoms of an element gives the sort that its note names. Unless the quantity names an element, that atom can be of another element from one member to the next, as the one that binds comes first. Outside metals each face has its own zero, its vacuum level, so a change of binding energy between faces includes that of their potentials, and spectra wouldn't show it as it stands. Members can differ in their site and coverage, and their own records have the known errors."], "members": [{"member": "bare AlN(10-10)", "note": "1s of O in O2, bonded to O, and to Al of the surface; its own record has a doubt; its sort is unchecked against measurements. Its energy was slow to settle, probably as electrons drifted into a level that the hole pulls down, so every functional's value may include some or all of that transfer.", "r²SCAN": 535.46, "HSE06": 535.45, "PBEsol": 535.68}, {"member": "bare GaN(10-10)", "note": "1s of O in HO2, bonded to H and O, and to Ga of the surface; its own record has a doubt; its sort is unchecked against measurements. Its energy was slow to settle, probably as electrons drifted into a level that the hole pulls down, so every functional's value may include some or all of that transfer.", "r²SCAN": 538.65, "HSE06": 538.71, "PBEsol": 538.74}], "agreement": {"margin": 0.1, "all methods": {"on_each_member's_sign": {"agree": 2, "disagree": 0}, "on_each_pair's_order": {"agree": 1, "disagree": 0}}, "HSE06 against r²SCAN": {"on_each_member's_sign": {"agree": 2, "disagree": 0}, "on_each_pair's_order": {"agree": 1, "disagree": 0}, "mean_difference": 0.025, "mean_absolute_difference_as_percent_of_the_mean_size": 0.0, "mean_absolute_difference_in_changes_between_members_as_percent_of_their_mean_size": 2.2}, "PBEsol against r²SCAN": {"on_each_member's_sign": {"agree": 2, "disagree": 0}, "on_each_pair's_order": {"agree": 1, "disagree": 0}, "mean_difference": 0.155, "mean_absolute_difference_as_percent_of_the_mean_size": 0.0, "mean_absolute_difference_in_changes_between_members_as_percent_of_their_mean_size": 4.1}}}, {"quantity": "shift from free H2O2's O bonded to H and O, in eV", "methods_and_checks": ["Plane-wave PAW DFT in VASP 6.6.1, as the difference of total energies with and without a core hole, corrected on a surface for the hole's periodic images. Each functional takes the same structure, which r²SCAN+rVV10 in our DFT code relaxed, mostly from a learned potential's proposal. Each element's binding energies are tied to one measured line, so the functionals' agreement on their size shows little, and it's their changes between members that test them. The runs have a frozen core, and on our test molecules r²SCAN's 2p shifts of Al, Si, P and S were on average 6 to 7% larger than all-electron PySCF's, by up to 0.6 eV, and some metals' were off by as large a share or more. A small shift whose initial- and final-state parts nearly cancel can be off by a larger one. A member with unlike atoms of an element gives the sort that its note names. Unless the quantity names an element, that atom can be of another element from one member to the next, as the one that binds comes first. Outside metals each face has its own zero, its vacuum level, so a change of binding energy between faces includes that of their potentials, and spectra wouldn't show it as it stands. Members can differ in their site and coverage, and their own records have the known errors."], "members": [{"member": "bare AlN(10-10)", "note": "1s of O in O2, bonded to O, and to Al of the surface; counted from free H2O2's O bonded to H and O; its own record has a doubt; its sort is unchecked against measurements. Its energy was slow to settle, probably as electrons drifted into a level that the hole pulls down, so every functional's value may include some or all of that transfer.", "r²SCAN": -5.42, "HSE06": -5.45, "PBEsol": -5.29}, {"member": "bare GaN(10-10)", "note": "1s of O in HO2, bonded to H and O, and to Ga of the surface; counted from free H2O2's O bonded to H and O; its own record has a doubt; its sort is unchecked against measurements. Its energy was slow to settle, probably as electrons drifted into a level that the hole pulls down, so every functional's value may include some or all of that transfer.", "r²SCAN": -2.23, "HSE06": -2.19, "PBEsol": -2.23}], "agreement": {"margin": 0.1, "all methods": {"on_each_member's_sign": {"agree": 2, "disagree": 0}, "on_each_pair's_order": {"agree": 1, "disagree": 0}}, "HSE06 against r²SCAN": {"on_each_member's_sign": {"agree": 2, "disagree": 0}, "on_each_pair's_order": {"agree": 1, "disagree": 0}, "mean_difference": 0.005, "mean_absolute_difference_as_percent_of_the_mean_size": 0.9, "mean_absolute_difference_in_changes_between_members_as_percent_of_their_mean_size": 2.2}, "PBEsol against r²SCAN": {"on_each_member's_sign": {"agree": 2, "disagree": 0}, "on_each_pair's_order": {"agree": 1, "disagree": 0}, "mean_difference": 0.065, "mean_absolute_difference_as_percent_of_the_mean_size": 1.7, "mean_absolute_difference_in_changes_between_members_as_percent_of_their_mean_size": 4.1}}}, {"quantity": "shift from the substrate's own line, of a surface atom that the species has changed, in eV", "methods_and_checks": ["Plane-wave PAW DFT in VASP 6.6.1, as the difference of total energies with and without a core hole, corrected on a surface for the hole's periodic images. Each functional takes the same structure, which r²SCAN+rVV10 in our DFT code relaxed, mostly from a learned potential's proposal. Each element's binding energies are tied to one measured line, so the functionals' agreement on their size shows little, and it's their changes between members that test them. The runs have a frozen core, and on our test molecules r²SCAN's 2p shifts of Al, Si, P and S were on average 6 to 7% larger than all-electron PySCF's, by up to 0.6 eV, and some metals' were off by as large a share or more. A small shift whose initial- and final-state parts nearly cancel can be off by a larger one. A member with unlike atoms of an element gives the sort that its note names. Unless the quantity names an element, that atom can be of another element from one member to the next, as the one that binds comes first. Outside metals each face has its own zero, its vacuum level, so a change of binding energy between faces includes that of their potentials, and spectra wouldn't show it as it stands. Members can differ in their site and coverage, and their own records have the known errors."], "members": [{"member": "bare AlN(10-10)", "note": "2p3/2 of surface Al bonded to 3 N, and to O of the species; its sort is unchecked against measurements", "r²SCAN": 0.26, "HSE06": 0.3, "PBEsol": 0.24}, {"member": "bare GaN(10-10)", "note": "2p3/2 of surface Ga bonded to 3 N, and to O of the species; its sort is unchecked against measurements", "r²SCAN": 0.39, "HSE06": 0.45, "PBEsol": 0.36}], "agreement": {"margin": 0.1, "all methods": {"on_each_member's_sign": {"agree": 2, "disagree": 0}, "on_each_pair's_order": {"agree": 1, "disagree": 0}}, "HSE06 against r²SCAN": {"on_each_member's_sign": {"agree": 2, "disagree": 0}, "on_each_pair's_order": {"agree": 1, "disagree": 0}, "mean_difference": 0.05, "mean_absolute_difference_as_percent_of_the_mean_size": 15.4, "mean_absolute_difference_in_changes_between_members_as_percent_of_their_mean_size": 15.4}, "PBEsol against r²SCAN": {"on_each_member's_sign": {"agree": 2, "disagree": 0}, "on_each_pair's_order": {"agree": 1, "disagree": 0}, "mean_difference": -0.025, "mean_absolute_difference_as_percent_of_the_mean_size": 7.7, "mean_absolute_difference_in_changes_between_members_as_percent_of_their_mean_size": 7.7}}}]}